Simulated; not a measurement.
{"formula": "VRh2Ir", "space_group": "Amm2", "property": "electric field gradients and quadrupole couplings", "method": {"name": "r²SCAN", "program": "dft", "known_error": "These runs use's own PAW data, which differ from the ground state's."}, "notes": ["The gradients are for atoms at rest. Vzz is the tensor's principal value of largest size. A coupling is the size of eQVzz/h, for the isotope's tabulated quadrupole moment Q (Stone, IAEA, INDC(NDS)-0833, 2021). A site's number counts its element's sites in the structure's order.", "Spin–orbit coupling is left out, which can move the gradients at and beside Ir. In our tests it moved some heavy elements' by next to nothing, and Bi's in Bi₂Se₃ by over half."], "values": {"sites": {"V1": {"Vzz_1e21_V_per_m2": -2.55, "asymmetry": 0.43, "isotope": "51V", "quadrupole_coupling_size_MHz": 3.21, "highest_NQR_line_MHz": 0.674}, "V2": {"Vzz_1e21_V_per_m2": 0.91, "asymmetry": 0.26, "isotope": "51V", "quadrupole_coupling_size_MHz": 1.14, "highest_NQR_line_MHz": 0.242}, "Rh1": {"Vzz_1e21_V_per_m2": -3.83, "asymmetry": 0.18}, "Rh2": {"Vzz_1e21_V_per_m2": 2.38, "asymmetry": 0.09}, "Rh3": {"Vzz_1e21_V_per_m2": -3.33, "asymmetry": 0.56}, "Ir": {"Vzz_1e21_V_per_m2": 7.59, "asymmetry": 0.3, "Vzz_axis": "at 81° to its shortest bond (to V)", "isotope": "191Ir", "quadrupole_coupling_size_MHz": 150, "highest_NQR_line_MHz": 76.0}}}, "structure": {"cell": {"a": 4.298, "b": 5.402, "c": 9.326}, "sites": [["V", "2a", 0, 0, 0], ["V", "2b", 0.5, 0, 0.3316], ["Rh", "2a", 0, 0, 0.4982], ["Rh", "2b", 0.5, 0, 0.8326], ["Rh", "4d", 0, 0.249, 0.2503], ["Ir", "4e", 0.5, 0.2492, 0.0823]], "relaxed_in": "r²SCAN", "starting_structure": "a calculated one from the Open Quantum Materials Database"}, "ground_state": {"method": "r²SCAN", "program": "dft", "energy_above_hull_meV_per_atom": 0, "magnetic_order": "none"}, "notes_on_the_results": {"notes": ["By Löwdin's projections in the DFT code, Ir's d orbitals hold 7.88 electrons, and dxy + dx²−y² − (dxz + dyz)/2 − dz² is −0.01, with z along the axis of Vzz. These counts move charge from anions to cations, so they compare only between sites with like neighbours, and to about 0.03 electron. A positive imbalance makes Vzz more positive, but uneven p orbitals, which aren't counted, often outweigh it.", "The gradient at Ir is less sure than the known error says.", "At V1, V2, Rh1, Rh2 and Rh3, a coarser mesh of k-points may change the gradient by up to a quarter, or by 0.04 × 10²¹ V/m² where it is small."]}, "run_times": {"this_property": ["r²SCAN single point with electric field gradients (8 atoms, 3,510 k-points): 2.1 min on 4 vCPUs (Intel Xeon).", "r²SCAN single point with electric field gradients on a coarser k-mesh as a check (8 atoms, 1,872 k-points): 3.4 min on 4 vCPUs (Intel Xeon).", "r²SCAN single point (8 atoms, 864 k-points): 57 s on 4 vCPUs (AMD EPYC).", "Together these used 26 vCPU-minutes."]}}